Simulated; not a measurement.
{"formula": "VMnRu2", "space_group": "P4/mmm", "property": "optical response and colour of a metal", "method": {"name": "r²SCAN", "program": "dft", "known_error": "In our tests on 21 metals, its reflectance near 633 nm missed the measured one by 4 percentage points in the median, but by 19 to 28 in copper, TiN and AuAl₂, and in an earlier test by 38 in VN."}, "notes": ["The spectrum is that of independent particles, without local fields or spin–orbit coupling. The free electrons' damping isn't calculated, but taken as 0.1 eV. The transitions between bands are smeared by 0.1 eV, and their lifetimes, which would smooth peaks and dips, are left out.", "A reflectance is a flat surface's at normal incidence, and the colour is that of its mirror reflection in daylight. They and ε are means over polarisations. The film is free-standing and has that mean ε, and the sunlight is AM1.5G. The sphere is far smaller than the wavelength, and a value for a range is a mean over photon energy.", "These are the figures of the magnetic order that is given, and can change much with that order. The plasma energy and colour can be far off if the moments are false.", "The lowest plasmon is taken as the first energy at which ε₁ rises through zero with an ε₂ under 2, or under 5 if that zero is sharp. The strongest peak of energy loss can lie far higher. Over 8 eV ε₁ often grazes zero, so the plasmon can be many eV wide, and another zero could have counted. Its energy hasn't been tested against measurement.", "The remaining notes are on the crystal's structure and ground state.", "r²SCAN can give a metal moments that are too large, or that the real one lacks, and can choose the wrong order."], "structure": {"cell": {"a": 4.195, "c": 3.041}, "sites": [["V", "1a", 0, 0, 0], ["Mn", "1c", 0.5, 0.5, 0], ["Ru", "2e", 0, 0.5, 0.5]], "relaxed_in": "r²SCAN", "starting_structure": "a calculated one from the Open Quantum Materials Database"}, "values": {"unscreened_plasma_energy_of_free_electrons_eV": 4.43, "least_unscreened_plasma_energy_over_polarisations_eV": 4.32, "polarisation_of_plasmon_and_onset": "none, as they are those of the mean ε", "lowest_plasmon_eV": 10.23, "interband_onset_eV": null, "reflectance_percent": {"450 nm": 65, "550 nm": 65, "633 nm": 66, "650 nm": 65}, "permittivity_at_633_nm": {"ε1": 3.3, "ε2": 48}, "interband_ε2": {"0.5 eV": 43, "0.75 eV": 44, "1 eV": 41, "1.25 eV": 48, "1.5 eV": 53, "2 eV": 47, "3 eV": 27, "5 eV": 11}, "colour_CIELAB": {"L*": 85, "a*": 0, "b*": 1, "C*": 1}, "sunlight_absorbed_by_an_opaque_piece_percent": 35, "daylight_through_a_10_nm_film_percent": 9, "width_of_hyperbolic_range_eV": 0.0, "absorption_of_a_small_sphere_in_water_um2_per_um3": {"400 to 700 nm": 7.5, "700 to 1350 nm": 2.5}, "mean_interband_ε2_from_800_to_2500_nm": 45}, "ground_state": {"method": "r²SCAN", "program": "dft", "energy_above_hull_meV_per_atom": 8, "magnetic_order": "ferromagnetic"}, "notes_on_the_results": {"notes": ["The free electrons' plasma energy is 4.43 eV (4.3 across c and 4.6 along c). The mean ε₁ first rises through zero at 0.61 eV, but with an ε₂ of 48 that is too damped to count as a plasmon. The lowest zero that is sharp, or has little loss, is the plasmon at 10.23 eV.", "Up to 8 eV, the mean ε₂ of the transitions between bands has a local peak of 53 at 1.5 eV. It is already over 1 at 0.3 eV, the lowest energy that is looked at, so no onset is given. A clear window, in which it stays under 1 just above the plasmon, is looked for only where the plasmon lies under 5 eV.", "The absorption of a small sphere of it in water has no strong, clear peak between 0.5 and 5 eV, but rises to 41 μm² per μm³ by 5 eV. The sphere's plasmon needs ε₁ near −3.5 and a small ε₂.", "From 1.96 eV to 2.12 eV, ε₁ is negative for one polarisation and positive for another, and that is the widest of several such stretches. But to count as hyperbolic it has to be larger in size than ε₂ in both, and no such range is 0.05 eV wide. Within that stretch it comes nearest at 2.02 eV, where ε is 2.7 + 47i across c and −3.0 + 46i along c.", "The remaining notes are on the crystal's structure and ground state.", "The crystal lies 8 meV per atom above another structure of this formula, one from the Materials Project in space group Fm-3m."]}, "run_times": {"this_property": ["r²SCAN single point with independent-particle optics (4 atoms, 3,840 k-points, 38 empty bands, k·p interpolation between the k-points, spin-polarised): 35 min on 4 vCPUs (AMD EPYC)."]}}